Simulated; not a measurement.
{"formula": "GdYS2F2", "space_group": "P4mm", "property": "orbital make-up of the electronic states", "method": {"name": "r²SCAN, with Löwdin's projections of the states", "program": "our DFT code", "known_error": "In our tests on 61 crystals, our DFT code and VASP agreed within 0.05 eV on a centre and 1 point on a share nine times in ten, but another choice of orbitals often changes a share by 10 to 60% of itself, and typically moves a centre by 0.1 eV, or by 0.3 for an early metal's d and 0.7 for a metal's p."}, "notes": ["Our DFT code projects the states on free atoms' orbitals, made orthogonal by Löwdin's method, and our own script averages over energy, so counts and shares are approximate.", "A shell's centre is the mean energy of the middle 80% of its filled states, over all its element's atoms, and its marks are the means around their 10% and 90% points. Its count includes its share of the bonds, so a formally empty shell has one too.", "What a shell has below the lowest energy that is counted, as in the 2s bands of N, O and F, is left out, so its count can be short.", "r²SCAN puts Gd's filled 4f states about 3 eV too high, and its empty ones too low.", "Energies are from the valence-band top, and states are counted down to −12 eV. A shell may have gaps between its marks, so its centre is a mean and needn't be a level. Weight in a distant band can pull a mark far out, and the centre too.", "The shares of the highest filled and the lowest empty state are means over any states that are degenerate with them. Those within 0.3 eV can differ, since a flatter band nearby can outweigh that state.", "The rest of the states lies in shells that aren't named, such as most elements' outer s, or in no orbital, as between the atoms. Most metals' empty p shells aren't projected on, so their neighbours' counts and shares take in part of that weight.", "The d shells of Gd and Y are wide enough to take in part of the neighbours' states, so their weight in the filled states can be too high.", "These states are calculated without spin–orbit coupling, which would split Gd 4f.", "The remaining notes are on the crystal's structure and ground state.", "The gap in r²SCAN is typically 20 to 30% too narrow, by our tests.", "r²SCAN can choose the wrong magnetic order, or give one to a crystal that really has none."], "values": {"filled_shells": {"Gd 5d": {"electrons_per_atom": 1.5, "centre_eV": -3.9, "lower_mark_eV": -10.7, "upper_mark_eV": -0.9}, "Gd 4f": {"electrons_per_atom": 7.1, "centre_eV": -4.22, "lower_mark_eV": -4.4, "upper_mark_eV": -4.1}, "Y 4d": {"electrons_per_atom": 1.5, "centre_eV": -3.81, "lower_mark_eV": -10.4, "upper_mark_eV": -0.9}, "S 3p": {"electrons_per_atom": 4.7, "centre_eV": -1.76, "lower_mark_eV": -3.3, "upper_mark_eV": -0.5}, "F 2p": {"electrons_per_atom": 5.6, "centre_eV": -5.74, "lower_mark_eV": -6.5, "upper_mark_eV": -4.4}}, "shares_within_0.3_eV_of_the_valence_band_top_percent": {"S 3p": 86, "F 2p": 3, "Y 4d": 3, "Gd 5d": 3, "Gd 4f": 2, "the rest": 4}, "shares_within_0.3_eV_of_the_conduction_band_bottom_percent": {"Gd 5d": 47, "Y 4d": 35, "Gd 4f": 7, "S 3p": 2, "the rest": 10}, "shares_of_the_highest_filled_state_percent": {"S 3p": 92, "Gd 4f": 2, "Y 4d": 1, "F 2p": 1, "Gd 5d": 1, "the rest": 2}, "shares_of_the_lowest_empty_state_percent": {"Gd 5d": 48, "Y 4d": 38, "Gd 4f": 4, "the rest": 10}}, "structure": {"cell": {"a": 3.806, "c": 6.841}, "sites": [["Gd", "1a", 0, 0, 0], ["Y", "1b", 0.5, 0.5, 0.4557], ["S", "1a", 0, 0, 0.5811], ["S", "1b", 0.5, 0.5, 0.8731], ["F", "2c", 0.5, 0, 0.2311]], "relaxed_in": "r²SCAN", "starting_structure": "a calculated one from the Open Quantum Materials Database"}, "ground_state": {"method": "r²SCAN", "program": "our DFT code", "energy_above_hull_meV_per_atom": 2, "magnetic_order": "antiferromagnetic"}, "run_times": {"this_property": ["Our DFT code, r²SCAN single point with density of states (12 atoms, 112 k-points, 1,215-point k-mesh for the density of states, spin-polarised): 38 s on 16 vCPUs (Intel Xeon)."]}}